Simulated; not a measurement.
{"formula": "CePdF6", "space_group": "P-31c", "property": "effective masses", "method": {"name": "r²SCAN without spin–orbit coupling or phonons, as the bare bands' conductivity masses, averaged over each edge's carriers at 300 K", "program": "The DFT code and BoltzTraP2 26.3.1"}, "notes": ["A carrier's mass is the harmonic mean over directions.", "The distance to the next band is the least at one k-point, among the states within 0.1 eV of the edge.", "The masses are averaged over magnetic domains.", "The moments are held in their order, which a real crystal may have lost at 300 K. Another order, even of nearly the same energy, can halve or double a heavy mass.", "Values are capped at 50 mₑ. A heavier mass is only rough, and the interpolation's noise can make it far too light.", "The remaining notes are on the crystal's structure and ground state.", "r²SCAN can choose the wrong magnetic order, or give one to a crystal that really has none."], "caution": "Some of these results are doubtful; see the notes after them.", "values": {"electron_mass_mₑ": "over 50", "electron_masses_by_direction_mₑ": {"in the ab plane": "over 50", "along c": "over 50"}, "electron_density_of_states_mass_mₑ": 46, "effective_density_of_conduction_states_at_300_K_per_cm3": 7.9e+21, "distance_to_the_next_conduction_band_of_its_spin_eV": 0.0, "hole_mass_mₑ": 13, "hole_masses_by_direction_mₑ": {"in the ab plane": 20, "along c": 8.2}, "hole_density_of_states_mass_mₑ": 14, "effective_density_of_valence_states_at_300_K_per_cm3": 1.3e+21, "distance_to_the_next_valence_band_of_its_spin_eV": 0.0}, "structure": {"cell": {"a": 5.286, "c": 10.519}, "sites": [["Ce", "2b", 0, 0, 0], ["Pd", "2c", "1/3", "2/3", 0.25], ["F", "12i", 0.0206, 0.3403, 0.1239]], "relaxed_in": "r²SCAN", "starting_structure": "a calculated one from the Alexandria database"}, "ground_state": {"method": "r²SCAN", "program": "dft", "energy_above_hull_meV_per_atom": 53, "magnetic_order": "antiferromagnetic", "kind_of_order_is_decided_in_this_method": false}, "notes_on_the_results": {"notes": ["Electrons: 5400 mₑ in the ab plane and 2400 along c, with a harmonic mean of 3800. Their density-of-states mass, with all bands and valleys, is 46.2 mₑ. At the edge's own wavevector, the next band of its spin lies 0.01 eV higher. Among the states within 0.1 eV of the edge, that vertical distance falls to zero.", "The gap of these bands, 1.23 eV, is well under HSE06's, 2.90, so their edges may be other states than the real ones, or have other shapes.", "The conduction band may be cerium's 4f, which r²SCAN misplaces.", "The magnetic cell is twice as large as the crystal's primitive cell. That folds the bands, so the next band can be the same one, brought from another wavevector.", "The remaining notes are on the crystal's structure and ground state.", "The magnetic order is undecided, since the lowest states are too close to rank with confidence.", "The gap depends on the order: in r²SCAN and on the same k-points, another state, with a net moment of 2.0 μB per formula unit, has a gap that is 0.05 eV narrower.", "Without a U, the gap in r²SCAN of a compound with moments on an open d shell can be several times too narrow."], "on_the_method": {"known_error": "We have no test on magnets or on bands as narrow as its electrons' and holes', whose masses depend strongly on the functional, and whose real carriers often hop as small polarons."}}, "run_times": {"this_property": ["r²SCAN single point with band energies, 7 runs (32 atoms, 96 k-points, spin-polarised): from 61 s (bands at 149 k-points) to 2.9 min (bands at 160 k-points) on 16 vCPUs, summing to 15 min.", "BoltzTraP2, band interpolation and Boltzmann transport (32 atoms, 56 bands, 364 irreducible k-points): 12 s on 4 vCPUs (Intel Xeon).", "Together these used 4.0 vCPU-hours."]}}